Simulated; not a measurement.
{"material": "amorphous Sn₂₉Al₂₅In₂₄Ga₂₂ oxide", "nominal_atomic_percent": {"Al": 9.45, "Ga": 8.32, "In": 9.07, "O": 62.19, "Sn": 10.96}, "how_its_cells_were_made": "The learned potential PET-MAD-S 1.6 cooled 6 melts of about 100 atoms (starting temperature 3700 to 4300 K) at 82 to 95 K/ps, with its pressure corrected to DFT's, to 45% of their starting temperature, and then to 300 K in a few ps. VASP, in r²SCAN+rVV10 without spin, then relaxed each glass's atoms and volume at 0 K. Springs kept the hot anions from pairing. So fast a quench leaves more disorder than a real glass has, and the composition may really crystallise or unmix.", "cell": "Number 3 of 6. One cell's values scatter about the glass's.", "atoms_in_the_cell": {"Al": 9, "Ga": 8, "In": 9, "O": 61, "Sn": 11}, "structure": {"method": "A learned potential's quench, last relaxed in r²SCAN+rVV10 by our DFT code.", "cubic_cell_side_angstrom": 10.556, "positions_angstrom": {"Al": [[10.19, 5.31, 9.07], [7.63, 9.97, 1.04], [3.41, 3.43, 4.62], [8.17, 7.59, 3.21], [0.81, 3.66, 2.83], [2.62, 4.82, 9.47], [3.98, 9.4, 7.08], [4.06, 0.89, 4.49], [6.1, 9.89, 9.23]], "Ga": [[10.48, 9.63, 2.36], [2.76, 9.58, 2.16], [7.43, 5.91, 9.29], [0.96, 7.81, 7.12], [2.45, 1.98, 0.33], [5.63, 7.82, 1.68], [9.04, 9.72, 8.71], [0.41, 7.22, 4.35]], "In": [[8.31, 1.77, 3.34], [3.67, 7.1, 4.18], [4.89, 4.87, 6.88], [8.75, 4.84, 1.45], [1.3, 4.95, 5.99], [1.3, 6.78, 1.19], [10.39, 2.04, 7.8], [6.56, 7.69, 6.45], [6.43, 1.86, 6.04]], "O": [[4.47, 4.97, 4.76], [0.15, 5.09, 2.08], [1.47, 10.12, 3.42], [9.59, 0.02, 3.78], [3.88, 8.15, 2.12], [10.39, 3.57, 6.45], [3.9, 2.62, 1.5], [3.46, 5.71, 8.18], [2.56, 1.79, 4.36], [10.14, 3.46, 9.41], [4.23, 0.39, 6.16], [5.24, 2.89, 7.6], [0.63, 6.09, 7.75], [5.19, 8.73, 8.29], [6.03, 6.89, 0.08], [1.82, 7.15, 3.13], [0.14, 8.99, 8.71], [7.34, 8.53, 2.0], [1.07, 2.53, 1.41], [1.05, 0.99, 9.77], [5.64, 9.8, 0.4], [8.08, 9.03, 7.25], [1.18, 8.98, 1.02], [1.17, 5.49, 10.14], [9.83, 0.7, 6.26], [7.71, 9.39, 9.88], [6.45, 0.63, 8.09], [2.04, 4.29, 3.92], [8.99, 6.04, 10.33], [8.89, 1.15, 9.17], [5.7, 2.02, 10.37], [6.02, 6.32, 8.1], [2.41, 8.83, 7.59], [1.59, 1.32, 6.84], [5.58, 6.75, 3.25], [3.09, 0.24, 0.72], [2.89, 7.91, 10.11], [3.58, 0.21, 8.66], [7.74, 8.17, 4.78], [2.0, 6.88, 5.61], [7.64, 3.46, 4.58], [9.87, 7.95, 2.91], [3.03, 3.63, 6.42], [8.74, 2.78, 1.43], [9.4, 0.01, 1.11], [10.02, 5.74, 5.03], [7.31, 0.5, 4.88], [8.03, 5.88, 3.05], [4.96, 2.42, 4.55], [10.52, 8.55, 5.67], [2.81, 3.04, 9.31], [4.32, 10.52, 3.07], [3.88, 5.24, 0.13], [6.84, 5.59, 5.79], [8.69, 5.48, 7.94], [6.4, 4.06, 2.09], [10.37, 2.53, 3.8], [6.97, 0.79, 1.99], [6.81, 4.21, 9.81], [7.88, 2.92, 7.19], [4.61, 8.19, 5.82]], "Sn": [[8.79, 9.73, 5.47], [10.03, 1.85, 0.26], [0.74, 1.04, 4.82], [5.23, 3.88, 0.57], [7.05, 2.36, 8.9], [4.48, 7.05, 9.35], [5.04, 0.86, 1.43], [6.37, 5.0, 3.85], [8.69, 4.59, 6.1], [3.35, 1.9, 7.59], [1.97, 9.65, 9.53]]}}, "density": {"method": "The volume that VASP's r²SCAN+rVV10 gave after the learned potential's quench.", "known_error": "It was 4% from the measured density (root mean square) in 45 oxide glasses and dense films.", "g_per_cm3": 5.81}, "thermal_conductivity": {"method": "Calculated by the harmonic theory of Allen and Feldman, in r²SCAN+rVV10 without spin, by our plane-wave PAW DFT code. That relaxed the cell's atoms again at its volume, to 0.003 eV/Å, and found its force constants by perturbation theory, at 500 eV and Γ. They were interpolated to 4×4×4 wavevectors, with the long-ranged forces of the Born charges. A mode's diffusivity sums its couplings to the others by the heat flux, and we gave that sum's delta function a Gaussian's standard deviation of 1.2 meV, which is four spacings of the lower half of the modes. The modes have Bose–Einstein statistics, and the structure is frozen at every temperature. Anharmonicity, the long free paths of sound waves, any electrons' heat and a film's interfaces are left out.", "known_error": "It usually reads low, and it failed its check on films. For about 55 bulk oxide glasses at room temperature, it gave a median 0.8 of the measured value, and 0.65 to 1.1 for eight in ten. About a quarter of those were measured as diffusivities, which we multiplied by our own heat capacities. For 19 oxide and nitride films the median was 0.8 too, but that range was 0.5 to 1.6, and it predicted the changes between one laboratory's films no better than assuming none. In–Zn and In–Ga–Zn oxides read 0.45 to 0.75, and no oxide of Hf or Zr could be checked. Other temperatures are nearly unchecked, and the cold values can be much lower still, as Si₃N₄'s was at 100 K.", "at_300_k_w_per_m_k": 0.86, "along_x_y_and_z_at_300_k_w_per_m_k": [0.934, 0.782, 0.864], "by_temperature_w_per_m_k": {"100 K": 0.432, "150 K": 0.598, "200 K": 0.717, "250 K": 0.801, "300 K": 0.86, "400 K": 0.934, "500 K": 0.975, "600 K": 0.999}}, "dielectric_response": {"method": "Perturbation theory in r²SCAN+rVV10 by our DFT code, on a shifted 2×2×2 mesh, with the ions' part from the harmonic modes at Γ. One soft mode can dominate that part in a cell.", "known_error": "These weren't themselves checked against measurements. In 356 oxide cells both constants were a median 2% above those of a method in VASP, whose static constant erred by about 25% against measured oxides. That one was 1.6 to 1.8 times too high for five of nine films with much La or Zr, and only 0.4 to 0.6 of the four highest measured constants, those of Nb₂O₅, SrTa₂O₆, LaLuO₃ and a bismuth borate.", "electronic_dielectric_constant": 3.9, "static_dielectric_constant": 14.9, "mean_born_charges_e": {"Al": 2.85, "Ga": 3.06, "In": 3.3, "O": -2.03, "Sn": 4.03}}, "run_times": ["r²SCAN+rVV10 relaxation, perturbation theory with a field and Allen–Feldman sums in our DFT code (98 atoms): 480 s on 16 vCPUs (AMD EPYC)."]}